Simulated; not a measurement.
{"material": "HfO2, as a (001) film at 0% biaxial strain", "series": ["Fluorite oxides, in a cell of 32 formula units, as a (001) film at 0% strain: the host changes", "HfO2, in a cell of 32 formula units, as a film at 0% strain: the film's plane changes", "HfO2, in a cell of 32 formula units, as a (001) film: the strain changes"], "method": "Plane-wave PAW DFT in our DFT code, with static nuclei, in a neutral periodic cell of 32 formula units, Hf32O64. Structures were searched with the learned potential PET-MAD, which also proposed the steps, and relaxed on r²SCAN+rVV10's forces at the k-point (¼, ¼, ¼). Values in r²SCAN, PBEsol and LDA are each relaxed again in that functional, on its own lattice, and HSE06's are single points on the r²SCAN+rVV10 structures. Energies, gaps and charges are taken on four k-points that include Γ, after a search for lower electronic states, which also tries spin in the main method, and in the others if the gap is narrow. A gap is between the last filled and the first empty level there, a defect's included. The smooth cutoff is centred at 570 eV, or 510 eV in HSE06. The film is a bulk cell with no surfaces, whose plane is held at this strain from the same composition's stress-free polar phase (positive is tensile). It can stretch and shear out of that plane. The polar phase's long axis is a, its polar and spacer layers alternate along b, and its polar axis is c. Space groups are those of the pure oxides. Each phase was tested for a plateau by relaxing its atoms further, towards 0.001 eV/Å, and then its cell if they moved, and any fall of over 0.5 meV per formula unit was kept. The RPA (with screening to 400 eV) and G₀W₀ are single points on r²SCAN's orbitals, with the r²SCAN+rVV10 structures folded back to their small cells (4×4×4 k-points for 12 atoms). Coordinations are Hoppe's effective ones, with their weighted bond lengths. Each rival phase is clamped to the same plane, in the lowest of the orientations that fit it best. The polar phase has the film's named orientation, and is listed again in its own lowest one, which is the fair match for its rivals. Lattices are in the first one's axes. The other methods keep the main one's orientations, which needn't be their lowest, as the functionals differ in how far they favour a denser one. A phase that wasn't found may last in an orientation that fits less well. Two cells' levels are lined up by the mean electrostatic potential at their O atoms. There is no vibrational, surface or interface energy.", "known_errors": ["The checks against measurements give mean differences, for r²SCAN+rVV10 unless another method is named. Our marks were set beforehand. A value's is in brackets, and changes between compositions or stresses have to be within 50% of their size, with 80% going the right way.", "The polar phase's lattice constants, against measured ones of HfO2 with Ce, Y or Zr and of ZrO2: 0.6% off on 16 values (mark 1%). This met our marks.", "The HSE06 gap, against a film of Hf0.5Zr0.5O2: 6% too high on 1 value (mark 10%). This met our marks.", "The tetragonal phase's energy over the monoclinic's at 0 K, against the heats of that change in hot HfO2 and ZrO2: 28% too high on 2 values (mark 30%); the change is 98% off. This missed our marks.", "Whether the dopants with which one lab found a high remanent polarisation (Y, La, Sr, Ba, Nd, Sm and Er) favour polar over monoclinic HfO2, at 6.25%, more than those with a low one (Al, Ga, In, Mg, Co and Ni): 42 of 42 pairs go the right way. This met our marks. The order within either group wasn't tested.", "Which way HfO2's phases move with more Y, Sr, Ba, Mg or Ce, against experiment: 5 of 6 go the right way. This met our marks. The wrong one is Mg's.", "Other dopants weren't checked, nor the effects of vacancies or strain.", "VASP's r²SCAN+rVV10 differs by 6% on 23 energies (of 36 meV per formula unit on average).", "In undoped crystals, on 33 energies (of 47 meV per formula unit on average), the differences from the RPA are 6% for r²SCAN+rVV10, 33% for r²SCAN, 13% for PBEsol, 35% for LDA and 50% for HSE06.", "A doped cell's stress-free phases are searched twice, the second time harder. So a lower form may remain.", "Another quasi-random arrangement of the dopants changed 84 energies between phases by 24% on average, and 28 meV per formula unit at most."], "energy_over_the_polar_phase_meV_per_formula_unit": {"monoclinic (P2₁/c)": {"r²SCAN+rVV10": -38.9, "r²SCAN": -53.4, "PBEsol": -54.6, "LDA": -44.7, "HSE06": -58.1, "RPA@r²SCAN": -38.0, "methods_agree_on_the_sign": "yes"}, "antipolar orthorhombic (Pbca)": {"r²SCAN+rVV10": -18.6, "r²SCAN": -14.4, "PBEsol": -15.7, "LDA": -17.9, "HSE06": -11.0, "methods_agree_on_the_sign": "yes"}, "tetragonal (P4₂/nmc)": {"r²SCAN+rVV10": 85.8, "r²SCAN": 85.9, "PBEsol": 80.2, "LDA": 76.8, "HSE06": 81.2, "RPA@r²SCAN": 83.0, "methods_agree_on_the_sign": "yes"}, "non-polar orthorhombic (Pbcn)": {"r²SCAN+rVV10": 83.0, "r²SCAN": 39.4, "PBEsol": 78.2, "LDA": 136.3, "HSE06": 7.4, "RPA@r²SCAN": 79.6, "methods_agree_on_the_sign": "yes"}, "best-oriented polar": {"r²SCAN+rVV10": 0.0, "r²SCAN": 0.0, "PBEsol": 0.0, "LDA": 0.0, "HSE06": 0.0, "RPA@r²SCAN": 0.0, "methods_agree_on_the_sign": "too close to tell"}}, "lowest_of_these": {"r²SCAN+rVV10": "monoclinic", "r²SCAN": "monoclinic", "PBEsol": "monoclinic", "LDA": "monoclinic", "HSE06": "monoclinic"}, "changes": {"from": "HfO2, stress-free", "the monoclinic (P2₁/c) phase's energy over that of the polar phase in the film's named orientation, in meV per formula unit": {"r²SCAN+rVV10": 5.3, "r²SCAN": 8.3, "PBEsol": 6.2, "LDA": 4.9, "HSE06": 11.2, "RPA@r²SCAN": 7.1, "methods_agree_on_the_sign": "yes"}, "the antipolar orthorhombic (Pbca) phase's energy over that of the polar phase in the film's named orientation, in meV per formula unit": {"r²SCAN+rVV10": 1.2, "r²SCAN": 1.6, "PBEsol": 1.0, "LDA": 0.7, "HSE06": 2.4, "methods_agree_on_the_sign": "too close to tell"}, "the tetragonal (P4₂/nmc) phase's energy over that of the polar phase in the film's named orientation, in meV per formula unit": {"r²SCAN+rVV10": 4.5, "r²SCAN": 3.2, "PBEsol": 4.9, "LDA": 8.5, "HSE06": 4.0, "RPA@r²SCAN": 8.6, "methods_agree_on_the_sign": "yes"}, "the non-polar orthorhombic (Pbcn) phase's energy over that of the polar phase in the film's named orientation, in meV per formula unit": {"r²SCAN+rVV10": 17.1, "r²SCAN": 19.0, "PBEsol": 15.6, "LDA": 13.3, "HSE06": 11.5, "RPA@r²SCAN": 15.7, "methods_agree_on_the_sign": "yes"}, "the polar phase's gap, in eV": {"r²SCAN+rVV10": -0.01, "r²SCAN": 0.0, "PBEsol": 0.0, "LDA": 0.0, "HSE06": 0.0, "G₀W₀@r²SCAN": 0.0, "methods_agree_on_the_sign": "too close to tell"}, "the polar phase's last filled and first empty levels, in eV": {"HSE06": [0.0, 0.0]}}, "phases": {"polar orthorhombic (Pca2₁)": {"search": "PET-MAD relaxed 1 start, of which 1 kept this phase, and r²SCAN+rVV10 refined 1.", "r²SCAN+rVV10": {"a_b_c_A": [5.231, 5.019, 5.043], "volume_per_cation_site_A3": 33.1, "by_element": {"Hf": {"coordination": 6.8, "bond_A": 2.132, "bader_charge_e": 2.73}, "O": {"coordination": 3.4, "bond_A": 2.131, "bader_charge_e": -1.37}}, "mean_anion_shifts_from_fluorite_A": {"tetragonal_along_a": 0.351, "polar_along_c": 0.287, "antipolar_along_c": 0.286}, "mean_stress_in_the_plane_GPa": 0.1}, "r²SCAN": {"a_b_c_A": [5.247, 5.03, 5.059]}, "PBEsol": {"a_b_c_A": [5.228, 5.018, 5.041]}, "LDA": {"a_b_c_A": [5.182, 4.977, 4.997]}, "gap_eV": {"r²SCAN+rVV10": 4.97, "r²SCAN": 4.98, "PBEsol": 4.38, "LDA": 4.37, "HSE06": 6.14, "G₀W₀@r²SCAN": 6.47}}, "monoclinic (P2₁/c)": {"search": "PET-MAD relaxed 4 starts, of which 4 kept this phase, and r²SCAN+rVV10 refined 2.", "r²SCAN+rVV10": {"a_b_c_A": [5.231, 5.019, 5.243], "angles_deg": [81.3, 90.0, 90.0], "volume_per_cation_site_A3": 34.01, "by_element": {"Hf": {"coordination": 6.7, "bond_A": 2.125, "bader_charge_e": 2.72}, "O": {"coordination": 3.4, "bond_A": 2.126, "bader_charge_e": -1.36}}, "mean_stress_in_the_plane_GPa": -0.6}, "r²SCAN": {"a_b_c_A": [5.247, 5.03, 5.276], "angles_deg": [81.2, 90.0, 90.0]}, "PBEsol": {"a_b_c_A": [5.228, 5.018, 5.26], "angles_deg": [81.0, 90.0, 90.0]}, "LDA": {"a_b_c_A": [5.182, 4.977, 5.205], "angles_deg": [81.0, 90.0, 90.0]}, "gap_eV": {"r²SCAN+rVV10": 4.67, "r²SCAN": 4.64, "PBEsol": 4.02, "LDA": 4.0, "HSE06": 5.79}, "last_filled_and_first_empty_levels'_shifts_from_the_polar_phase_eV": {"HSE06": [-0.04, -0.39]}}, "antipolar orthorhombic (Pbca)": {"search": "PET-MAD relaxed 2 starts, of which 2 kept this phase, and r²SCAN+rVV10 refined 2.", "r²SCAN+rVV10": {"a_b_c_A": [5.231, 5.019, 4.996], "volume_per_cation_site_A3": 32.79, "by_element": {"Hf": {"coordination": 6.9, "bond_A": 2.133, "bader_charge_e": 2.73}, "O": {"coordination": 3.5, "bond_A": 2.131, "bader_charge_e": -1.37}}, "mean_stress_in_the_plane_GPa": -0.7}, "r²SCAN": {"a_b_c_A": [5.247, 5.03, 5.01]}, "PBEsol": {"a_b_c_A": [5.228, 5.018, 4.996]}, "LDA": {"a_b_c_A": [5.182, 4.977, 4.955]}, "gap_eV": {"r²SCAN+rVV10": 4.92, "r²SCAN": 4.9, "PBEsol": 4.31, "LDA": 4.31, "HSE06": 6.08}, "last_filled_and_first_empty_levels'_shifts_from_the_polar_phase_eV": {"HSE06": [-0.13, -0.19]}}, "tetragonal (P4₂/nmc)": {"search": "PET-MAD relaxed 1 start, of which 1 kept this phase, and r²SCAN+rVV10 refined 1.", "r²SCAN+rVV10": {"a_b_c_A": [5.231, 5.019, 5.046], "volume_per_cation_site_A3": 33.12, "by_element": {"Hf": {"coordination": 6.4, "bond_A": 2.133, "bader_charge_e": 2.74}, "O": {"coordination": 3.2, "bond_A": 2.133, "bader_charge_e": -1.37}}, "mean_stress_in_the_plane_GPa": 0.5}, "r²SCAN": {"a_b_c_A": [5.247, 5.03, 5.06]}, "PBEsol": {"a_b_c_A": [5.228, 5.018, 5.044]}, "LDA": {"a_b_c_A": [5.182, 4.977, 4.999]}, "gap_eV": {"r²SCAN+rVV10": 5.22, "r²SCAN": 5.26, "PBEsol": 4.58, "LDA": 4.52, "HSE06": 6.37}, "last_filled_and_first_empty_levels'_shifts_from_the_polar_phase_eV": {"HSE06": [-0.15, 0.08]}}, "non-polar orthorhombic (Pbcn)": {"search": "PET-MAD relaxed 1 start, of which 1 kept this phase, and r²SCAN+rVV10 refined 1.", "r²SCAN+rVV10": {"a_b_c_A": [5.231, 5.019, 5.617], "volume_per_cation_site_A3": 36.86, "by_element": {"Hf": {"coordination": 5.9, "bond_A": 2.092, "bader_charge_e": 2.75}, "O": {"coordination": 2.9, "bond_A": 2.092, "bader_charge_e": -1.37}}, "mean_stress_in_the_plane_GPa": 4.9}, "r²SCAN": {"a_b_c_A": [5.247, 5.03, 5.639]}, "PBEsol": {"a_b_c_A": [5.228, 5.018, 5.62]}, "LDA": {"a_b_c_A": [5.182, 4.977, 5.562]}, "gap_eV": {"r²SCAN+rVV10": 5.29, "r²SCAN": 5.22, "PBEsol": 4.65, "LDA": 4.74, "HSE06": 6.45}, "last_filled_and_first_empty_levels'_shifts_from_the_polar_phase_eV": {"HSE06": [-0.32, -0.02]}}, "best-oriented polar": {"search": "PET-MAD relaxed 2 starts, of which 2 kept this phase, and r²SCAN+rVV10 refined 2.", "r²SCAN+rVV10": {"a_b_c_A": [5.231, 5.019, 5.043], "volume_per_cation_site_A3": 33.1, "by_element": {"Hf": {"coordination": 6.8, "bond_A": 2.132, "bader_charge_e": 2.73}, "O": {"coordination": 3.4, "bond_A": 2.131, "bader_charge_e": -1.37}}, "mean_stress_in_the_plane_GPa": 0.1}, "r²SCAN": {"a_b_c_A": [5.247, 5.03, 5.059]}, "PBEsol": {"a_b_c_A": [5.228, 5.018, 5.041]}, "LDA": {"a_b_c_A": [5.182, 4.977, 4.997]}, "gap_eV": {"r²SCAN+rVV10": 4.97, "r²SCAN": 4.98, "PBEsol": 4.38, "LDA": 4.37, "HSE06": 6.14}, "last_filled_and_first_empty_levels'_shifts_from_the_polar_phase_eV": {"HSE06": [0.0, 0.0]}}}, "r²SCAN+rVV10_structure_of_the_polar_phase": {"cell_A": [[10.462, 0.0, 0.0], [0.0, 10.037, 0.0], [-0.001, -0.002, 10.087]], "fractional_positions": {"Hf": "0.0163 0.0088 0.0000; 0.0163 0.0088 0.5000; 0.9837 0.2412 0.2500; 0.9837 0.2412 0.7500; 0.0163 0.5088 0.0000; 0.0163 0.5088 0.5000; 0.9837 0.7412 0.2500; 0.9837 0.7412 0.7500; 0.2337 0.0088 0.2500; 0.2337 0.0088 0.7500; 0.2663 0.2412 0.0000; 0.2663 0.2412 0.5000; 0.2337 0.5088 0.2500; 0.2337 0.5088 0.7500; 0.2663 0.7412 0.0000; 0.2663 0.7412 0.5000; 0.5163 0.0088 0.0000; 0.5163 0.0088 0.5000; 0.4837 0.2412 0.2500; 0.4837 0.2412 0.7500; 0.5163 0.5088 0.0000; 0.5163 0.5088 0.5000; 0.4837 0.7412 0.2500; 0.4837 0.7412 0.7500; 0.7337 0.0088 0.2500; 0.7337 0.0088 0.7500; 0.7663 0.2412 0.0000; 0.7663 0.2412 0.5000; 0.7337 0.5088 0.2500; 0.7337 0.5088 0.7500; 0.7663 0.7412 0.0000; 0.7663 0.7412 0.5000", "O": "0.1328 0.1452 0.1251; 0.1172 0.1452 0.3751; 0.1328 0.1452 0.6251; 0.1172 0.1452 0.8751; 0.0657 0.4111 0.1817; 0.1842 0.4111 0.4318; 0.0657 0.4111 0.6817; 0.1842 0.4111 0.9318; 0.1328 0.6452 0.1251; 0.1172 0.6452 0.3751; 0.1328 0.6452 0.6251; 0.1172 0.6452 0.8751; 0.0657 0.9111 0.1817; 0.1842 0.9111 0.4318; 0.0657 0.9111 0.6817; 0.1842 0.9111 0.9318; 0.3828 0.1048 0.1251; 0.3672 0.1048 0.3751; 0.3828 0.1048 0.6251; 0.3672 0.1048 0.8751; 0.3157 0.3389 0.1818; 0.4343 0.3389 0.4317; 0.3157 0.3389 0.6818; 0.4343 0.3389 0.9317; 0.3828 0.6048 0.1251; 0.3672 0.6048 0.3751; 0.3828 0.6048 0.6251; 0.3672 0.6048 0.8751; 0.3157 0.8389 0.1818; 0.4343 0.8389 0.4317; 0.3157 0.8389 0.6818; 0.4343 0.8389 0.9317; 0.6328 0.1452 0.1251; 0.6172 0.1452 0.3751; 0.6328 0.1452 0.6251; 0.6172 0.1452 0.8751; 0.5657 0.4111 0.1817; 0.6842 0.4111 0.4318; 0.5657 0.4111 0.6817; 0.6842 0.4111 0.9318; 0.6328 0.6452 0.1251; 0.6172 0.6452 0.3751; 0.6328 0.6452 0.6251; 0.6172 0.6452 0.8751; 0.5657 0.9111 0.1817; 0.6842 0.9111 0.4318; 0.5657 0.9111 0.6817; 0.6842 0.9111 0.9318; 0.8828 0.1048 0.1251; 0.8672 0.1048 0.3751; 0.8828 0.1048 0.6251; 0.8672 0.1048 0.8751; 0.8157 0.3389 0.1818; 0.9343 0.3389 0.4317; 0.8157 0.3389 0.6818; 0.9343 0.3389 0.9317; 0.8828 0.6048 0.1251; 0.8672 0.6048 0.3751; 0.8828 0.6048 0.6251; 0.8672 0.6048 0.8751; 0.8157 0.8389 0.1818; 0.9343 0.8389 0.4317; 0.8157 0.8389 0.6818; 0.9343 0.8389 0.9317"}}, "run_times": ["one phase's search with PET-MAD, and its r²SCAN+rVV10 relaxations in our DFT code, 5 runs (96 atoms): 79 to 106 s each on 4 vCPUs (AMD EPYC).", "tighter r²SCAN+rVV10 relaxations of the phases in our DFT code, 7 runs (96 atoms): 50 to 161 s each on 8 vCPUs (AMD EPYC, Intel Xeon).", "one phase's r²SCAN+rVV10 relaxations in our DFT code as a clamped film, with starts and steps from PET-MAD, 6 runs (96 atoms): 90 to 235 s each on 4 vCPUs (AMD EPYC).", "r²SCAN+rVV10 single points in our DFT code, with a search for lower electronic states and Bader charges (96 atoms): 1,484 s on 8 vCPUs (AMD EPYC).", "the phases, bands and saddle relaxed again in r²SCAN, in our DFT code, with steps from PET-MAD (96 atoms): 3,591 s on 4 vCPUs (AMD EPYC).", "tighter r²SCAN relaxations of the phases in our DFT code (96 atoms): 353 s on 8 vCPUs (AMD EPYC).", "r²SCAN single points in our DFT code, with a search for lower electronic states (96 atoms): 688 s on 8 vCPUs (AMD EPYC).", "the phases, bands and saddle relaxed again in PBEsol, in our DFT code, with steps from PET-MAD (96 atoms): 2,036 s on 4 vCPUs (AMD EPYC).", "tighter PBEsol relaxations of the phases in our DFT code (96 atoms): 261 s on 8 vCPUs (AMD EPYC).", "PBEsol single points in our DFT code, with a search for lower electronic states (96 atoms): 198 s on 8 vCPUs (AMD EPYC).", "the phases, bands and saddle relaxed again in LDA, in our DFT code, with steps from PET-MAD (96 atoms): 2,592 s on 4 vCPUs (AMD EPYC).", "tighter LDA relaxations of the phases in our DFT code (96 atoms): 216 s on 8 vCPUs (AMD EPYC).", "LDA single points in our DFT code, with a search for lower electronic states (96 atoms): 166 s on 8 vCPUs (AMD EPYC).", "HSE06 single points in our DFT code, with a search for lower electronic states (96 atoms): 77 s on one H200.", "single point with r²SCAN, then the RPA, in our DFT code, 2 runs (12 atoms): 19 to 20 s each on one H100.", "single point with r²SCAN, then the RPA, in our DFT code, 6 runs (12 atoms): 16 to 20 s each on one H200.", "single point with r²SCAN, then GW, in our DFT code (12 atoms): 18 s on one H200."]}